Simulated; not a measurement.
{"formula": "CsAgZnCl4", "space_group": "P2_1/m", "property": "band gap", "method": {"name": "HSE06, without phonons or spin–orbit coupling, but for the values that name the coupling", "program": "dft"}, "notes": ["Coordinates of k are in the reciprocal axes of the conventional cell."], "values": {"band_gap_eV": 4.55, "gap_type": "indirect, but nearly direct", "valence_top_at": "zone-boundary point k = (0, 0, 0.5)", "conduction_bottom_at": "Γ", "least_direct_gap_eV": 4.57, "least_direct_gap_at": "Γ", "band_gap_with_spin_orbit_eV": 4.53}, "structure": {"cell": {"a": 5.999, "b": 7.106, "c": 9.524, "beta": 111.19}, "sites": [["Cs", "2e", 0.1739, 0.25, 0.4072], ["Ag", "2e", 0.3518, 0.25, 0.9863], ["Zn", "2e", 0.6709, 0.25, 0.8047], ["Cl", "2e", 0.7953, 0.25, 0.6099], ["Cl", "2e", 0.9577, 0.25, 0.0324], ["Cl", "4f", 0.418, -0.0001, 0.7827]], "relaxed_in": "r²SCAN+rVV10", "starting_structure": "a calculated one from the Alexandria database"}, "ground_state": {"method": "r²SCAN+rVV10", "program": "dft", "energy_above_hull_meV_per_atom": 19, "band_gap_eV": 3.54, "magnetic_order": "none"}, "notes_on_the_results": {"notes": ["The gap with spin–orbit coupling is HSE06's, less the 0.02 eV that the coupling takes from the gap in r²SCAN on this structure."], "on_the_method": {"known_error": "In our tests on ten ionic halides to which it gave 4 to 6 eV, HSE06 was 1.1 to 2.6 eV narrower than the measured band gap."}}, "run_times": {"this_property": ["HSE06 single point with band energies (14 atoms, 16 k-points, bands at 4 k-points): 15 s on 16 vCPUs (AMD EPYC).", "r²SCAN single point (14 atoms, 24 k-points): 19 s on 4 vCPUs (Intel Xeon).", "r²SCAN single point (14 atoms, 112 k-points): 5 s on 16 vCPUs (AMD EPYC).", "r²SCAN single point with band energies (14 atoms, 24 k-points, bands at 86 k-points): 7 s on 16 vCPUs (AMD EPYC).", "r²SCAN single point with band energies (14 atoms, 24 k-points, bands at 22 k-points): 23 s on 4 vCPUs (Intel Xeon).", "r²SCAN+SOC single point with band energies (14 atoms, 24 k-points, with a search for the band edges over many further k-points): 9 s on 16 vCPUs (AMD EPYC).", "Together these used 12 vCPU-minutes.", "Of these, the runs added for a study of the band edges with spin–orbit coupling (methods run: r²SCAN, r²SCAN+SOC) used 8.4 vCPU-minutes.", "A calculation may also rest on runs that weren't added for it."]}}